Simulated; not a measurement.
{"formula": "AgFe(SeO3)2", "space_group": "Pna2_1", "property": "surface energy and band edges", "of": {"face": "(1 0 1)", "terminations": ["Ag, with O at 0.17 Å beneath it as cut", "Fe, with O at 0.28 Å beneath it as cut"]}, "method": {"name": "r²SCAN+U (U = 2.5 eV on Fe) on a slab", "program": "dft"}, "notes": ["The cut breaks 6.0 Fe–O (2.02 to 2.04 Å), 3.6 Ag–Se (2.86 to 3.01 Å) and 2.4 Ag–O (2.42 to 2.57 Å) bonds per nm², besides 1.2 Ag–O (2.86 Å) contacts, for the two new faces together.", "The slab's two sides differ, so its energy and stress are their means, and any pair of numbers is in the order of the terminations.", "With a U, the d or f electrons at a face may have several states, and no other was sought.", "The slab is bare and stoichiometric. A learned potential (PET-OMat) chose its cut.", "The remaining notes are on the crystal's structure and ground state.", "In our tests on oxides, the gap in r²SCAN with a U missed measured ones by 0.5 eV on average, and was about as often too wide as too narrow.", "r²SCAN+U can choose the wrong magnetic order, or give one to a crystal that really has none."], "caution": "Some of these results are doubtful; see the notes after them.", "values": {"mean_surface_energy_J_per_m2": null, "ionisation_energy_eV": null, "electron_affinity_eV": null}, "structure": {"cell": {"a": 13.939, "b": 5.279, "c": 7.684}, "sites": [["Ag", "4a", 0.1202, 0.1247, 0], ["Fe", "4a", 0.1263, 0.7949, 0.4857], ["Se", "4a", 0.0276, 0.3071, 0.6689], ["Se", "4a", 0.2218, 0.2763, 0.3058], ["O", "4a", 0.0109, 0.5821, 0.5554], ["O", "4a", 0.037, 0.0953, 0.5004], ["O", "4a", 0.0869, 0.7585, 0.2314], ["O", "4a", 0.164, 0.8396, 0.7403], ["O", "4a", 0.2145, 0.4895, 0.4752], ["O", "4a", 0.2396, 1.0012, 0.4145]], "relaxed_in": "r²SCAN+U (U = 2.5 eV on Fe)", "starting_structure": "a measured one from the Crystallography Open Database", "slab": {"atoms": 120, "thickness_A": 20.2, "surface_cell": {"a": 5.28, "b": 15.92, "gamma": 90.0}}}, "ground_state": {"method": "r²SCAN+U", "program": "dft", "energy_above_hull_meV_per_atom": 0, "magnetic_order": "antiferromagnetic"}, "notes_on_the_results": {"notes": ["Those differ slightly, which adds to the error of any difference between the runs, and can by itself fail a check.", "As cut, the slab has an electric field inside, from a polar cut or from charge that passes between its sides, and it wasn't relaxed. Another termination of this face needn't have one. Such a field tilts a slab's levels, and makes its energy depend on its thickness. So its figures are unreliable, and none is given as a value."], "on_the_method": {"known_error": "None applies, since it gives no value."}}, "run_times": {"this_property": ["The learned potential PET-OMat, first guess at the structure, which DFT may not use (40 atoms): 8 s on 4 vCPUs (Intel Xeon).", "The learned potential PET-OMat, screening and relaxations of candidate slabs, 8 runs: from 8 s (at most 96 atoms) to 20 min (at most 194 atoms, 10 faces) on 16 vCPUs, summing to 44 min.", "r²SCAN+U single point, 21 runs (spin-polarised): from 22 s (40 atoms, 6 k-points, cell with vacuum) to 10 min (120 atoms, 8 k-points, cell with vacuum) on 16 vCPUs (AMD EPYC), summing to 59 min.", "r²SCAN+U single point, 2 runs (spin-polarised, cell with vacuum): 18 min (160 atoms, 33 k-points) and 23 min (120 atoms, 44 k-points) on 32 vCPUs.", "r²SCAN+U relaxation in a fixed cell, 6 runs (spin-polarised, cell with vacuum): from 1.8 min (40 atoms, 12 k-points, 8 steps) to 6.0 min (80 atoms, 15 k-points, 8 steps) on 16 vCPUs (AMD EPYC), summing to 25 min.", "r²SCAN+U single point with band energies, 3 runs (spin-polarised): from 23 s (40 atoms, 18 k-points, bands at 1 k-point) to 7.4 min (80 atoms, 24 k-points, bands at 29 k-points, cell with vacuum) on 16 vCPUs (AMD EPYC), summing to 13 min.", "HSE06 single point with band energies (40 atoms, 18 k-points, bands at 4 k-points, spin-polarised): 2.1 min on 32 vCPUs (AMD EPYC).", "HSE06 single point, 2 runs (40 atoms, spin-polarised, cell with vacuum): 2.7 min (6 k-points) and 6.7 min (12 k-points) on 16 vCPUs (AMD EPYC).", "r²SCAN+U single point, with its SCF unconverged, 3 runs (160 atoms, spin-polarised, cell with vacuum): from 79 min (4 k-points) to 10 h (33 k-points) on 32 vCPUs, summing to 15 h.", "r²SCAN+U single point (160 atoms, 4 k-points, spin-polarised, cell with vacuum): 2.9 h on 32 vCPUs (Intel Xeon).", "r²SCAN+U single point, out of memory (160 atoms, 33 k-points, spin-polarised, cell with vacuum): 62 s on 32 vCPUs (Intel Xeon).", "Together these used 639 vCPU-hours.", "These runs were for 9 cuts of its faces together."]}}